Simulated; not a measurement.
{"formula": "Rb3TlNp2Se6", "space_group": "C2/m", "property": "orbital make-up of the electronic states", "method": {"name": "r²SCAN+rVV10, with Löwdin's projections of the states", "program": "our DFT code", "known_error": "In our tests on 61 crystals, our DFT code and VASP agreed within 0.05 eV on a centre and 1 point on a share nine times in ten, but another choice of orbitals often changes a share by 10 to 60% of itself, and typically moves a centre by 0.1 eV, or by 0.3 for an early metal's d and 0.7 for a metal's p."}, "notes": ["Our DFT code projects the states on free atoms' orbitals, made orthogonal by Löwdin's method, and our own script averages over energy, so counts and shares are approximate.", "A shell's centre is the mean energy of the middle 80% of its filled states, over all its element's atoms, and its marks are the means around their 10% and 90% points. Its count includes its share of the bonds, so a formally empty shell has one too.", "Energies are from the valence-band top, and states are counted down to −12 eV, or −17 for Rb 4p, Tl 6s, Tl 6p, Np 6d and Se 4p. A shell may have gaps between its marks, so its centre is a mean and needn't be a level. Weight in a distant band can pull a mark far out, and the centre too.", "In reality the 5f states of Np are much changed by spin–orbit coupling and by correlation, which are left out, so their figures are only a rough guide.", "The shares of the highest filled and the lowest empty state are means over any states that are degenerate with them. Those within 0.3 eV can differ, since a flatter band nearby can outweigh that state.", "The rest of the states lies in shells that aren't named, such as most elements' outer s, or in no orbital, as between the atoms. Most metals' empty p shells aren't projected on, so their neighbours' counts and shares take in part of that weight.", "The d shell of Np is wide enough to take in part of the neighbours' states, so its weight in the filled states can be too high.", "These states are calculated without spin–orbit coupling, which would split Rb 4p, Se 4p and Tl 6p.", "The remaining notes are on the crystal's structure and ground state.", "A partly filled 5f shell has several states in r²SCAN, and a calculation can end in one that is up to 0.1 eV per atom above the lowest, with another gap and another ranking of the magnetic orders.", "The ground state's moments on neptunium are the spins alone, without the orbital moments that spin–orbit coupling brings. The real moments on neptunium, and their order, may be quite different, or they may vanish.", "r²SCAN puts the filled 5f levels of neptunium too high and the empty ones too low, so the real gap may be much wider than r²SCAN's.", "With spin–orbit coupling a gap in r²SCAN+rVV10 is usually too narrow, so it needn't be nearer the real one than the gap without.", "r²SCAN+rVV10 can choose the wrong magnetic order, or give one to a crystal that really has none."], "values": {"filled_shells": {"Rb 4p": {"electrons_per_atom": 6.0, "centre_eV": -11.1, "lower_mark_eV": -11.6, "upper_mark_eV": -10.6}, "Tl 6s": {"electrons_per_atom": 1.9, "centre_eV": -4.09, "lower_mark_eV": -5.2, "upper_mark_eV": -0.3}, "Tl 6p": {"electrons_per_atom": 1.1, "centre_eV": null, "lower_mark_eV": null, "upper_mark_eV": -1.2}, "Np 6d": {"electrons_per_atom": 2.3, "centre_eV": null, "lower_mark_eV": null, "upper_mark_eV": -1.3}, "Np 5f": {"electrons_per_atom": 3.9, "centre_eV": -1.25, "lower_mark_eV": -2.1, "upper_mark_eV": -0.7}, "Se 4p": {"electrons_per_atom": 4.7, "centre_eV": -2.05, "lower_mark_eV": -3.4, "upper_mark_eV": -0.9}}, "shares_within_0.3_eV_of_the_valence_band_top_percent": {"Se 4p": 56, "Tl 6s": 18, "Np 5f": 13, "Np 6d": 8, "the rest": 5}, "shares_within_0.3_eV_of_the_conduction_band_bottom_percent": {"Np 5f": 81, "Se 4p": 12, "Np 6d": 4, "the rest": 3}, "shares_of_the_highest_filled_state_percent": {"Se 4p": 56, "Tl 6s": 18, "Np 5f": 16, "Np 6d": 7, "the rest": 3}, "shares_of_the_lowest_empty_state_percent": {"Np 5f": 87, "Se 4p": 7, "Np 6d": 3, "Tl 6p": 1, "the rest": 2}}, "structure": {"cell": {"a": 19.808, "b": 4.304, "c": 9.43, "beta": 105.35}, "sites": [["Rb", "2a", 0, 0, 0], ["Rb", "4i", 0.3491, 0, 0.6604], ["Tl", "2c", 0, 0, 0.5], ["Np", "4i", 0.33, 0, 0.1649], ["Se", "4i", 0.174, 0, 0.6384], ["Se", "4i", 0.1787, 0, 0.052], ["Se", "4i", 0.4702, 0, 0.2409]], "relaxed_in": "r²SCAN+rVV10", "starting_structure": "a calculated one from the Alexandria database"}, "ground_state": {"method": "r²SCAN+rVV10", "program": "our DFT code", "energy_above_hull_meV_per_atom": 16, "magnetic_order": "antiferromagnetic"}, "notes_on_the_results": {"notes": ["Part of Tl 6p lies far down, among the s bands, which pull its lower mark down to −12.0 eV, and can pull its centre too, which comes out at −3.59 eV, so neither is given as a value.", "Part of Np 6d lies far down, among the s bands, which pull its lower mark down to −12.3 eV, and can pull its centre too, which comes out at −3.77 eV, so neither is given as a value.", "The highest energy at which Rb 4p holds most of the states is −10.60 eV, with no empty range between that and the next filled states."]}, "run_times": {"this_property": ["Our DFT code, r²SCAN+rVV10 single point with density of states (12 atoms, 196 k-points, 1,014-point k-mesh for the density of states, spin-polarised): 10 min on 16 vCPUs (Intel Xeon)."]}}